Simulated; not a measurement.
{"material": "amorphous SiO₂/largely crystalline HfO₂ with an oxide layer of 75% Nb and 25% Ga", "family": "dipole layers between amorphous silica and largely crystalline hafnia", "design": {"dopant": "Ga", "codopant": "Nb", "share": 75}, "added_cations_1e14_per_cm2": {"Ga": 1.81, "Nb": 5.44}, "method": "Learned potentials made this structure. NEP89 quenched the two films, and PET-MAD relaxed them, and then, with every mass set to 25 u, melted the middle of the stack at 5000 K, held it at 3200 K for 4.5 ps, cooled it to 1400 K in 9 ps and then to 100 K, and relaxed it. r²SCAN at 500 eV (PAW, Γ point, dipole correction) then relaxed it for up to 12 steps, towards 0.12 eV/Å. Atoms tagged 0 stayed where the potentials put them, and those tagged 2 moved as one body. The undoped stacks' and crystalline oxides' values were calculated beforehand in the DFT code, with the same PAW files. A threshold shift is the vacuum step of a blank, which is the same stack with a layer of HfO₂, less this stack's.", "check_against_measurements": "This method missed its check: for six elements, differences between mean shifts were 0.32 V off, where 0.25 was allowed and predicting no change gives 0.44. That supports a large change's direction, and not its size. The other quantities are unchecked. No measured shift was compared for Ga. No measured shift was compared for Nb.", "limits": "There is no silicon channel, gate metal or fixed charge, and the layer was put at the interface by hand. The potentials have no explicit long-range electrostatics. PET-MAD's energies favour large dipoles more than r²SCAN's do, so it probably exaggerates differences between layers. The slab's free faces can set its gap. The melt's height is fixed by an assumed volume for each oxide, which the added thickness mostly repeats.", "note": "This is one small glass. Its step scatters from glass to glass by 0.6 to 1.2 V, depending on the layer, so only the mean of many is a prediction. A state's shares are as the DFT code divides it among the atoms, and another division would give other shares.", "zero_of_the_shifts": "The blank only adds HfO₂ to HfO₂, which should shift nothing, yet its vacuum step lies 0.26 ± 0.05 V from that of the stack with no layer, for an unknown cause. So the zero of these shifts is unsure by about that much, and those from the blank were mostly more negative than the measured ones. This layer's mean shift is negative from the blank and positive from the stack with no layer, so the calculation doesn't show which way it moves a threshold.", "threshold_shift_of_all_cells_V": {"mean": -0.053, "standard_error": 0.064, "cells": 125, "mean_from_the_stack_with_no_layer": 0.201}, "r2SCAN": {"vacuum_step_hafnia_less_silica_eV": -1.661, "slab_gap_eV": 3.292, "highest_filled_state_shares": {"O": 0.94, "Si": 0.01, "Hf": 0.05, "Nb": 0.0, "Ga": 0.0}, "lowest_empty_state_shares": {"O": 0.33, "Si": 0.0, "Hf": 0.05, "Nb": 0.62, "Ga": 0.0}, "threshold_shift_V": 0.035, "largest_force_left_eV_per_angstrom": 0.076, "dopants": {"Ga": {"effective_coordination_number": 3.82, "oxygen_bond_angstrom": 1.838, "share_of_its_oxygens_on_Si": 0.62, "share_of_its_oxygens_on_Hf": 0.38}, "Nb": {"effective_coordination_number": 4.9, "oxygen_bond_angstrom": 1.946, "share_of_its_oxygens_on_Si": 0.21, "share_of_its_oxygens_on_Hf": 0.64}}, "Si_O_Si_bridges": 40, "oxygens_on_one_Si": 16, "O_O_bonds": 0}, "structure_from_the_learned_potentials": {"cell_angstrom": [10.5, 10.5, 30.0], "elements": "O Si O O O O O O O O O O O Si Si Si O O Si Si O O O O Si Si O Si Si O Si O Si O O O O Si O Si Si O O O Si O O O O O Si O O O O O O O Si O Si O Si O O Si Si Si Si O O O O Hf O O O Hf O O O Hf O O Hf O O Hf Hf O O Hf O O O O Hf O O O O Hf Hf O Hf O Hf Hf O Hf O O O Hf O O Hf O O Hf O O O Hf Hf O Hf O O O O Hf Hf O O Hf O O O O O Hf O O O O Nb Ga O O O Nb Nb O O O O O O Nb O Nb O Ga Nb O O O O O", "tags": "10011000111011110011001000001110011011000111110101101001111000011100110012112122211122112221111112212122222121121222112122112111221221122111222111111111111111111111111111", "positions_angstrom": [[2.351, 4.237, 20.033], [8.002, 7.991, 6.31], [7.133, 3.147, 7.681], [5.082, 6.53, 10.172], [2.722, 5.805, 11.218], [8.863, 3.274, 5.773], [6.727, 7.056, 5.923], [1.797, 2.548, 8.76], [9.784, 7.182, 15.079], [7.145, 4.391, 14.518], [8.841, 7.875, 12.85], [3.029, 1.208, 6.846], [0.409, 9.737, 12.019], [1.005, 10.222, 10.546], [1.905, 3.007, 11.933], [5.826, 0.778, 17.457], [7.755, 9.486, 5.648], [6.931, 1.698, 5.424], [4.992, 3.417, 11.491], [2.734, 7.569, 14.938], [6.109, 5.636, 8.056], [7.339, 0.576, 7.785], [0.019, 0.922, 10.19], [2.779, 5.827, 8.662], [5.842, 5.8, 6.469], [6.678, 1.872, 8.551], [9.803, 2.257, 8.229], [6.895, 0.259, 6.226], [7.334, 1.717, 11.604], [9.953, 10.43, 14.913], [2.13, 5.817, 12.706], [10.271, 7.116, 8.441], [10.006, 3.238, 6.91], [2.65, 0.04, 10.713], [3.414, 3.027, 11.249], [5.298, 10.439, 6.228], [5.935, 4.205, 10.342], [8.478, 3.806, 13.651], [10.113, 4.796, 7.356], [2.876, 5.554, 7.062], [8.895, 7.682, 9.1], [7.388, 1.854, 9.99], [7.834, 6.45, 9.775], [7.926, 0.319, 12.123], [9.765, 6.747, 13.493], [9.247, 5.198, 13.36], [8.03, 8.326, 7.895], [1.86, 4.244, 13.015], [1.516, 6.285, 6.477], [1.732, 6.537, 15.617], [2.971, 9.473, 9.479], [4.183, 9.732, 8.394], [4.974, 4.393, 12.786], [0.881, 2.665, 6.261], [4.234, 6.1, 6.338], [9.219, 8.804, 10.16], [3.28, 6.605, 13.656], [5.752, 2.034, 11.898], [3.475, 6.507, 9.985], [3.01, 3.944, 6.869], [10.464, 6.344, 7.017], [6.355, 4.455, 5.654], [4.367, 0.51, 7.432], [0.78, 6.689, 12.869], [1.351, 9.442, 9.108], [6.361, 5.695, 9.638], [2.219, 2.569, 7.18], [7.271, 3.165, 6.068], [0.379, 2.323, 9.498], [3.203, 8.062, 10.145], [9.401, 7.14, 6.011], [5.075, 1.674, 8.334], [6.205, 4.712, 17.672], [9.2, 10.158, 24.148], [4.019, 10.017, 20.609], [8.897, 5.988, 17.154], [5.699, 8.694, 22.754], [0.588, 3.288, 19.091], [2.2, 0.917, 22.568], [2.2, 3.442, 22.756], [7.45, 0.951, 24.524], [7.565, 8.756, 18.77], [3.422, 3.039, 17.208], [1.51, 7.169, 18.65], [7.449, 7.576, 23.044], [3.948, 6.202, 24.515], [2.277, 1.972, 19.077], [2.545, 1.319, 17.105], [2.2, 10.159, 24.149], [3.951, 9.01, 24.575], [9.198, 0.911, 22.565], [5.646, 0.626, 20.484], [5.661, 1.996, 18.675], [8.121, 2.984, 12.32], [0.567, 7.456, 20.934], [7.351, 7.416, 20.901], [7.266, 3.365, 19.204], [3.95, 0.952, 24.519], [2.2, 8.692, 22.757], [1.98, 10.049, 18.598], [5.7, 6.168, 22.563], [2.14, 6.179, 20.342], [3.949, 2.327, 23.049], [9.199, 3.437, 22.759], [5.7, 4.911, 24.145], [7.446, 3.761, 24.574], [3.948, 7.578, 23.046], [9.122, 1.742, 16.357], [7.448, 9.01, 24.571], [2.351, 0.566, 20.522], [4.039, 2.056, 20.864], [0.451, 3.758, 24.574], [0.055, 4.941, 20.186], [5.7, 10.16, 24.148], [9.201, 8.689, 22.756], [0.447, 6.2, 24.524], [9.226, 6.32, 20.516], [3.929, 7.016, 20.884], [9.203, 6.161, 22.563], [3.911, 3.456, 19.092], [2.194, 6.166, 22.565], [3.95, 3.761, 24.574], [8.24, 3.355, 17.218], [0.415, 6.418, 17.024], [0.449, 7.572, 23.049], [4.315, 5.268, 15.72], [5.735, 6.22, 20.315], [6.061, 7.293, 18.55], [0.45, 9.008, 24.576], [7.449, 6.202, 24.516], [2.012, 0.98, 15.186], [2.199, 4.91, 24.147], [7.448, 2.324, 23.05], [7.341, 2.134, 20.889], [9.143, 2.343, 19.237], [0.45, 2.324, 23.048], [5.699, 3.444, 22.754], [7.888, 8.876, 16.848], [3.905, 5.68, 18.563], [0.411, 2.044, 20.933], [5.702, 0.918, 22.567], [9.2, 4.909, 24.148], [0.447, 0.949, 24.52], [6.446, 6.509, 15.821], [0.413, 10.072, 20.651], [1.523, 1.602, 12.721], [1.142, 0.085, 13.904], [9.357, 8.832, 15.843], [7.186, 1.049, 16.64], [0.714, 4.589, 17.605], [7.613, 10.157, 20.542], [0.513, 8.912, 19.008], [7.562, 5.035, 16.445], [0.698, 3.262, 10.824], [7.786, 5.098, 19.913], [9.316, 7.691, 19.068], [0.394, 1.861, 17.244], [5.958, 7.056, 13.22], [5.496, 4.234, 20.118], [4.792, 6.44, 17.068], [6.017, 10.108, 18.591], [5.452, 5.674, 14.075], [2.075, 8.94, 14.3], [8.957, 9.356, 11.841], [9.24, 0.794, 20.416], [0.241, 8.635, 17.079], [9.218, 2.84, 14.722], [4.405, 0.562, 16.776], [3.882, 7.854, 16.078], [9.382, 10.231, 18.762]]}, "structure_after_r2SCAN": {"cell_angstrom": [10.5, 10.5, 30.0], "elements": "O Si O O O O O O O O O O O Si Si Si O O Si Si O O O O Si Si O Si Si O Si O Si O O O O Si O Si Si O O O Si O O O O O Si O O O O O O O Si O Si O Si O O Si Si Si Si O O O O Hf O O O Hf O O O Hf O O Hf O O Hf Hf O O Hf O O O O Hf O O O O Hf Hf O Hf O Hf Hf O Hf O O O Hf O O Hf O O Hf O O O Hf Hf O Hf O O O O Hf Hf O O Hf O O O O O Hf O O O O Nb Ga O O O Nb Nb O O O O O O Nb O Nb O Ga Nb O O O O O", "tags": "10011000111011110011001000001110011011000111110101101001111000011100110012112122211122112221111112212122222121121222112122112111221221122111222111111111111111111111111111", "positions_angstrom": [[2.511, 4.469, 19.92], [8.002, 7.991, 6.31], [7.133, 3.147, 7.681], [5.092, 6.599, 10.126], [2.776, 5.814, 11.193], [8.863, 3.274, 5.773], [6.727, 7.056, 5.923], [1.797, 2.548, 8.76], [9.911, 7.328, 15.011], [7.232, 4.5, 14.419], [8.894, 7.975, 12.815], [3.029, 1.208, 6.846], [0.437, 9.799, 11.994], [1.043, 10.304, 10.538], [1.933, 3.135, 11.882], [5.96, 0.976, 17.353], [7.755, 9.486, 5.648], [6.931, 1.698, 5.424], [5.021, 3.486, 11.494], [2.869, 7.738, 14.825], [6.109, 5.636, 8.056], [7.339, 0.576, 7.785], [0.044, 1.01, 10.237], [2.779, 5.827, 8.662], [5.842, 5.8, 6.469], [6.678, 1.872, 8.551], [9.803, 2.257, 8.229], [6.895, 0.259, 6.226], [7.367, 1.803, 11.6], [10.059, 10.594, 14.832], [2.199, 5.905, 12.678], [10.271, 7.116, 8.441], [10.006, 3.238, 6.91], [2.693, 0.062, 10.721], [3.447, 3.104, 11.222], [5.298, 10.439, 6.228], [5.958, 4.265, 10.348], [8.564, 3.929, 13.563], [10.113, 4.796, 7.356], [2.876, 5.554, 7.062], [8.895, 7.682, 9.1], [7.384, 1.889, 9.984], [7.846, 6.468, 9.776], [7.972, 0.416, 12.129], [9.856, 6.87, 13.431], [9.338, 5.322, 13.292], [8.03, 8.326, 7.895], [1.898, 4.338, 13.006], [1.516, 6.285, 6.477], [1.875, 6.742, 15.559], [2.971, 9.498, 9.474], [4.183, 9.732, 8.394], [4.997, 4.47, 12.778], [0.881, 2.665, 6.261], [4.234, 6.1, 6.338], [9.218, 8.829, 10.138], [3.372, 6.716, 13.575], [5.793, 2.117, 11.926], [3.488, 6.536, 9.954], [3.01, 3.944, 6.869], [10.464, 6.344, 7.017], [6.355, 4.455, 5.654], [4.367, 0.51, 7.432], [0.865, 6.803, 12.806], [1.357, 9.549, 9.085], [6.368, 5.736, 9.63], [2.219, 2.569, 7.18], [7.271, 3.165, 6.068], [0.375, 2.391, 9.498], [3.142, 8.073, 10.122], [9.401, 7.14, 6.011], [5.075, 1.674, 8.334], [6.33, 4.913, 17.565], [9.35, 10.397, 24.024], [4.146, 10.268, 20.49], [9.015, 6.128, 17.065], [5.85, 8.933, 22.631], [0.748, 3.525, 18.982], [2.35, 1.156, 22.444], [2.351, 3.681, 22.632], [7.6, 1.19, 24.4], [7.692, 8.959, 18.672], [3.585, 3.257, 17.067], [1.656, 7.404, 18.532], [7.599, 7.814, 22.92], [4.098, 6.441, 24.392], [2.438, 2.216, 18.942], [2.681, 1.552, 16.972], [2.35, 10.398, 24.025], [4.101, 9.249, 24.452], [9.348, 1.15, 22.441], [5.779, 0.859, 20.373], [5.811, 2.211, 18.556], [8.18, 3.094, 12.247], [0.714, 7.712, 20.803], [7.498, 7.657, 20.764], [7.411, 3.597, 19.095], [4.1, 1.191, 24.395], [2.35, 8.931, 22.633], [2.099, 10.28, 18.493], [5.851, 6.407, 22.439], [2.293, 6.409, 20.217], [4.1, 2.566, 22.925], [9.35, 3.676, 22.636], [5.85, 5.15, 24.021], [7.597, 4.0, 24.45], [4.098, 7.817, 22.922], [9.255, 1.907, 16.269], [7.599, 9.248, 24.447], [2.48, 0.824, 20.403], [4.181, 2.295, 20.74], [0.601, 3.998, 24.45], [0.221, 5.19, 20.073], [5.851, 10.399, 24.024], [9.352, 8.928, 22.632], [0.597, 6.439, 24.4], [9.374, 6.55, 20.395], [4.083, 7.253, 20.767], [9.353, 6.4, 22.44], [4.065, 3.695, 18.954], [2.344, 6.405, 22.442], [4.101, 4.0, 24.45], [8.353, 3.526, 17.116], [0.53, 6.639, 16.93], [0.6, 7.811, 22.926], [4.424, 5.464, 15.668], [5.881, 6.433, 20.198], [6.214, 7.495, 18.428], [0.601, 9.247, 24.452], [7.599, 6.442, 24.392], [2.117, 1.139, 15.081], [2.35, 5.149, 24.024], [7.599, 2.563, 22.926], [7.491, 2.359, 20.771], [9.301, 2.591, 19.153], [0.6, 2.562, 22.924], [5.85, 3.683, 22.63], [8.015, 9.055, 16.759], [4.058, 5.911, 18.471], [0.593, 2.273, 20.81], [5.853, 1.157, 22.443], [9.35, 5.148, 24.024], [0.598, 1.188, 24.396], [6.571, 6.67, 15.678], [0.525, 10.308, 20.545], [1.544, 1.717, 12.63], [1.238, 0.221, 13.823], [9.468, 8.999, 15.74], [7.319, 1.223, 16.534], [0.881, 4.822, 17.507], [7.763, 10.388, 20.444], [0.649, 9.139, 18.904], [7.682, 5.2, 16.322], [0.713, 3.388, 10.782], [7.934, 5.322, 19.813], [9.459, 7.905, 18.932], [0.524, 2.083, 17.148], [6.026, 7.139, 13.054], [5.646, 4.452, 20.008], [4.934, 6.659, 16.96], [6.158, 10.321, 18.502], [5.537, 5.804, 13.986], [2.196, 9.086, 14.178], [8.991, 9.454, 11.797], [9.368, 1.025, 20.297], [0.367, 8.854, 16.967], [9.342, 2.984, 14.623], [4.525, 0.751, 16.702], [4.054, 8.057, 15.914], [9.516, 10.48, 18.634]]}, "run_times": ["melt and quench of 2 cells with the learned potential PET-MAD, 64 runs (170 atoms): 2,083 to 6,668 s each on 4 vCPUs (AMD EPYC, Intel Xeon).", "r²SCAN relaxation, 128 runs (170 atoms): 102 to 1,479 s each on 16 vCPUs (AMD EPYC, Intel Xeon).", "HSE06 single point, 4 runs (170 atoms): 487 to 857 s each on 16 vCPUs (AMD EPYC, Intel Xeon)."]}